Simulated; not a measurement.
{"formula": "Y4SiAsS2", "space_group": "P2/m", "property": "optical response and colour of a metal", "method": {"name": "r²SCAN", "program": "dft", "known_error": "In our tests on 21 metals, its reflectance near 633 nm missed the measured one by 4 percentage points in the median, but by 19 to 28 in copper, TiN and AuAl₂, and in an earlier test by 38 in VN."}, "notes": ["The spectrum is that of independent particles, without local fields or spin–orbit coupling. The free electrons' damping isn't calculated, but taken as 0.1 eV. The transitions between bands are smeared by 0.1 eV, and their lifetimes, which would smooth peaks and dips, are left out.", "A reflectance is a flat surface's at normal incidence, and the colour is that of its mirror reflection in daylight. They and ε are means over polarisations. The film is free-standing and has that mean ε, and the sunlight is AM1.5G. The sphere is far smaller than the wavelength, and a value for a range is a mean over photon energy.", "The lowest plasmon is taken as the first energy at which ε₁ rises through zero with an ε₂ under 2, or under 5 if that zero is sharp. The strongest peak of energy loss can lie far higher. Over 8 eV ε₁ often grazes zero, so the plasmon can be many eV wide, and another zero could have counted. Its energy hasn't been tested against measurement."], "values": {"unscreened_plasma_energy_of_free_electrons_eV": 3.89, "polarisation_of_plasmon_and_onset": "none, as they are those of the mean ε", "lowest_plasmon_eV": 16.68, "interband_onset_eV": null, "reflectance_percent": {"450 nm": 30, "550 nm": 31, "633 nm": 32, "650 nm": 32}, "permittivity_at_633_nm": {"ε1": 5.5, "ε2": 8.0}, "interband_ε2": {"0.5 eV": 1.7, "0.75 eV": 1.1, "1 eV": 2.2, "1.25 eV": 3.8, "1.5 eV": 6.9, "2 eV": 7.8, "3 eV": 7.7, "5 eV": 6.9}, "colour_CIELAB": {"L*": 63, "a*": 1, "b*": 2, "C*": 2}, "sunlight_absorbed_by_an_opaque_piece_percent": 63, "daylight_through_a_10_nm_film_percent": 48, "width_of_hyperbolic_range_eV": 0.0, "absorption_of_a_small_sphere_in_water_um2_per_um3": {"400 to 700 nm": 15, "700 to 1350 nm": 12}, "mean_interband_ε2_from_800_to_2500_nm": 3.0}, "structure": {"cell": {"a": 6.969, "b": 4.039, "c": 7.003, "beta": 109.53}, "sites": [["Y", "2m", 0.2461, 0, 0.7529], ["Y", "2n", 0.2459, 0.5, 0.2457], ["Si", "1a", 0, 0, 0], ["As", "1f", 0, 0.5, 0.5], ["S", "1e", 0.5, 0.5, 0], ["S", "1g", 0.5, 0, 0.5]], "relaxed_in": "r²SCAN", "starting_structure": "a calculated one from the Alexandria database"}, "ground_state": {"method": "r²SCAN", "program": "dft", "energy_above_hull_meV_per_atom": 18, "magnetic_order": "none"}, "notes_on_the_results": {"notes": ["The mean ε₁ first rises through zero at 1.07 eV, but with an ε₂ of 4.0 that is too damped to count as a plasmon. With such a loss a zero counts only if its width is under a fifth of its energy, and this one's width is 0.31 eV. The lowest zero that is sharp, or has little loss, is the plasmon at 16.68 eV.", "Up to 8 eV, the mean ε₂ of the transitions between bands has local peaks of 7.8 at 2.0 eV and 7.9 at 3.1 eV. It is already over 1 at 0.3 eV, the lowest energy that is looked at, so no onset is given. A clear window, in which it stays under 1 just above the plasmon, is looked for only where the plasmon lies under 5 eV.", "At 633 nm, depending on the polarisation, the reflectance runs from 30 to 34%, a contrast of 3 points by the unrounded values.", "Between 0.5 and 5 eV, a small sphere of it in water absorbs with its most prominent peak at 0.97 eV, where its cross-section for each volume is 31 μm² per μm³ and ε is −4.2 + 2.3i for the polarisation that absorbs most. By 5 eV that cross-section has risen further, to 41. The sphere's plasmon needs ε₁ near −3.5 and a small ε₂.", "From 6.57 eV to 7.43 eV, ε₁ is negative for one polarisation and positive for another, and that is the widest of several such stretches. But to count as hyperbolic it has to be larger in size than ε₂ in both, and no such range is 0.05 eV wide. Within that stretch it comes nearest at 7.20 eV, where ε is −0.98 + 6.5i along c and 1.1 + 7.1i perpendicular to the bc plane."]}, "run_times": {"this_property": ["r²SCAN single point with independent-particle optics (8 atoms, 336 k-points, 168-point k-mesh for the optics, 112 bands, k·p interpolation between the k-points): 81 s on 4 vCPUs (AMD EPYC)."]}}